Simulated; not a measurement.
{"formula": "K6BrCl5", "space_group": "C2/m", "property": "band gap", "method": {"name": "HSE06, without phonons or spin–orbit coupling, but for the values that name the coupling", "program": "dft"}, "notes": ["The change that spin–orbit coupling makes to the gap is from HSE06 made self-consistent with it."], "structure": {"cell": {"a": 7.701, "b": 13.336, "c": 7.697, "beta": 109.48}, "sites": [["K", "4i", 0.2565, 0, 0.7455], ["K", "8j", 0.2446, 0.3293, 0.7461], ["Br", "2a", 0, 0, 0], ["Cl", "2d", 0, 0.5, 0.5], ["Cl", "4g", 0, 0.3333, 0], ["Cl", "4h", 0, 0.1648, 0.5]], "relaxed_in": "r²SCAN+rVV10", "starting_structure": "a calculated one from the Alexandria database"}, "values": {"band_gap_eV": 6.28, "gap_type": "direct", "valence_top_at": "Γ", "conduction_bottom_at": "Γ", "least_direct_gap_eV": 6.28, "band_gap_with_spin_orbit_eV": 6.16, "least_direct_gap_with_spin_orbit_eV": 6.16}, "ground_state": {"method": "r²SCAN+rVV10", "program": "dft", "energy_above_hull_meV_per_atom": 3, "band_gap_eV": 5.56, "magnetic_order": "none"}, "notes_on_the_results": {"on_the_method": {"known_error": "In our tests on 19 halides to which it gave over 6 eV, HSE06 was 2 eV narrower than the measured gap on average."}}, "run_times": {"this_property": ["HSE06 single point with band energies, 2 runs (12 atoms, bands at 3 k-points): 12 s (12 k-points) and 13 s (20 k-points) on 16 vCPUs.", "r²SCAN+SOC single point with band energies (12 atoms, 3×3×3 k-mesh, with a search for the band edges over many further k-points): 28 s on 16 vCPUs (Intel Xeon).", "HSE06+SOC single point (12 atoms, 12 k-points): 36 s on 16 vCPUs (AMD EPYC).", "r²SCAN single point, 2 runs (12 atoms): 8 s (3×3×3 k-mesh) and 14 s (5×5×5 k-mesh) on 4 vCPUs.", "r²SCAN single point with band energies (12 atoms, 3×3×3 k-mesh, bands at 80 k-points): 11 s on 16 vCPUs (Intel Xeon).", "r²SCAN single point with band energies (12 atoms, 3×3×3 k-mesh, bands at 5 k-points): 12 s on 4 vCPUs (Intel Xeon).", "Together these used 29 vCPU-minutes."]}}